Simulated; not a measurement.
{"formula": "Ba2Pd", "space_group": "Pnnm", "property": "electric field gradients and quadrupole couplings", "method": {"name": "r²SCAN", "program": "our DFT code", "known_error": "In our tests on 74 crystals, 83 quadrupole couplings of various elements lay typically 10% from the measured ones, and within 25% four times in five, though small ones can be far off."}, "notes": ["The gradients are for atoms at rest. Vzz is the tensor's principal value of largest size. A coupling is the size of eQVzz/h, for the isotope's tabulated quadrupole moment Q (Stone, IAEA, INDC(NDS)-0833, 2021).", "The gradient at Pd is what is left of large parts that cancel. In our repeats of gradients over 0.3 × 10²¹ V/m² that passed our other checks, our DFT code's and VASP's sizes differed by over a quarter at 3 of 36 sites of Pd and 12 of 55 of Pt."], "caution": "Some of these results are doubtful; see the notes after them.", "structure": {"cell": {"a": 7.565, "b": 7.617, "c": 4.681}, "sites": [["Ba", "4g", 0.2895, 0.3081, 0], ["Pd", "2a", 0, 0, 0]], "relaxed_in": "r²SCAN", "starting_structure": "a calculated one from the Open Quantum Materials Database"}, "values": {"sites": {"Ba": {"Vzz_1e21_V_per_m2": 4.58, "asymmetry": 0.66, "Vzz_axis": "at 90° to its shortest bond (to Pd)", "isotope": "137Ba", "quadrupole_coupling_size_MHz": 26.1, "highest_NQR_line_MHz": 14.0}, "Pd": {"Vzz_1e21_V_per_m2": -2.27, "asymmetry": 0.97, "isotope": "105Pd", "quadrupole_coupling_size_MHz": 36.3, "highest_NQR_line_MHz": 9.64}}}, "ground_state": {"method": "r²SCAN", "program": "our DFT code", "energy_above_hull_meV_per_atom": 0, "magnetic_order": "none"}, "notes_on_the_results": {"notes": ["At Pd, a coarser mesh of k-points may change the gradient by up to a quarter, or by 0.04 × 10²¹ V/m² where it is small.", "Where the asymmetry is near 1, Vzz's sign and axis say little."]}, "run_times": {"this_property": ["Our DFT code, r²SCAN single point with electric field gradients, 2 runs (6 atoms): 11 s (686 k-points) and 17 s (1,458 k-points) on 16 vCPUs (AMD EPYC)."]}}